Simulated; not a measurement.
{"what": "The least recoil energy that knocks HfBr off a surface, as in sputtering and in the ion step of plasma atomic layer etching", "surface": "bare monoclinic HfO₂(-111), then modified (O replaced by 2 Br: 9 in the cell, or 6.9 per nm²)", "kick": "It's given to the group HfBr, led by its Hf, along the outward normal. All its atoms get the same velocity, whereas a real collision usually hits one. Of a recoil of the Hf alone, only 69% would be the motion of the group as a whole, so its threshold could be quite different.", "series": "Other records change the material, its ending, the modifier, its coverage, the kicked atoms or the angle.", "method": "Born–Oppenheimer molecular dynamics in plane-wave PAW DFT, with r²SCAN in VASP, a cutoff of 400 eV and no dipole correction. It has Γ alone, Gaussian smearing of 0.08 eV, whose free energy it follows, and the PAW files Br, Hf_pv and O.", "search": "The kicked atoms are given one common velocity, and the rest start still, at 0 K. Velocity Verlet moves them on VASP's forces, with no thermostat and a time step that keeps each move under about 0.1 Å. As bonds stretch, the electrons are solved again from spin-polarised starts, and a lower state is taken. A trial near the threshold then goes back to about where that state became the lower. The energy that it still gains is added to the outward motion of the kicked atoms and their ligands. A trial ends once the leading atom has turned back, or has come clear, with whatever it carries, by 2.5 Å more than the covalent radii's sum and at least 4 Å, or by 0.8 Å less once it's over the whole slab and pulled by under 0.2 eV/Å. One that does neither in 1.6 ps or 700 steps, or that nears the slab's next image, counts as not leaving. One that is clear counts as leaving if it has energy to spare. That is its kinetic energy along the normal, less the binding that remains and the numerical drift of the total energy, of which a hot molecule, or one with atoms that weren't kicked, is charged only its rise's share. The binding comes from the slab and the fragment calculated apart, each neutral and as it stands. Kicks are tried until one that takes it off and one that doesn't lie within 6%. That assumes that a stronger kick never does less, which can fail where the atom runs into others or can take them with it.", "limits": "This is one site and one direction, and counts only the first flight. What leaves is taken to be neutral, and the electrons stay in their lowest state that was found. Their total spin is free to change, which a real flight may be too quick for, and would then cost more. There are no vibrations, which would spread the threshold, and no spin–orbit coupling, which would lower it for a heavy open-shell atom. It isn't the ion energy at which sputtering begins, since an ion passes on only part of its energy, and that has to be turned outwards.", "check_against_measurements": "Three thresholds in r²SCAN were checked against electron-beam damage. A threshold's largest part is the energy to free an atom, which was checked by 24 elements' cohesive energies, without zero-point or spin–orbit terms. In r²SCAN those are a mean of 0.36 eV (6%) off, and the differences between elements 0.51 eV (25%), of which 94% have the right sign. The three thresholds meet the marks that were set beforehand, and those differences miss theirs, of 20%. Neither check has a surface of this sort, so it's unchecked.", "slab": "Hf₃₆Br₁₈O₆₃, over 131 Å². The slab was cut from the bulk crystal, with 3 trilayers, of which the lowest is held. Its back is bare and relaxed. The modified layer is the lowest, in r²SCAN+rVV10 in our DFT code, of those that learned potentials proposed after 25,738 trial structures. A plasma leaves a layer that is less ordered, and often thicker. Its lattice is r²SCAN+rVV10's, from our DFT code. Its free atoms were relaxed in r²SCAN in VASP, to a largest force of 0.04 eV/Å.", "threshold_in_r²SCAN": {"no_threshold": "The search was stopped unfinished, for want of computing time. A kick of 21.66 eV took the Hf off, as HfBr₂O. The threshold may be much lower."}, "the_kicked_atoms": {"about": "In r²SCAN, before the kick. Bonds are judged by distance, up to 1.25 times the covalent radii's sum, but none is counted between a compound's cations, and only one for an H on a non-metal. Bader's charges scatter by about 0.1 e between like atoms.", "kicked_mass_Da": 258.4, "depth_of_the_Hf_under_the_highest_atom_Å": 5.49, "bonds_to_the_rest_Å": {"Hf–O": [2.0, 2.02, 2.03, 2.23], "Hf–Br": [2.63]}, "bonds_within_the_group_Å": {"Hf–Br": [2.5]}, "in_the_way": "Going straight, a kicked Hf would pass 2.47 Å from Br 116. They're 5.51 Å apart at rest, and their covalent radii sum to 2.95. That atom is carried off too.", "Bader_charges_e": {"the_kicked_Hf": 2.47, "the_whole_group": 1.9, "mean_of_the_atoms_that_hold_it": {"Br": -0.62, "O": -1.28}}, "the_slab's_gap_on_these_k_points_eV": 3.13}, "frozen_removal_energy": {"about": "The energy to take the kicked atoms far away with every atom frozen, theirs and the slab's, as single points on the r²SCAN structure. The slab and the free atoms are each neutral, and each the lowest that a few starting spins led to. The other methods start from r²SCAN's electronic states, and only rVV10 has long-range dispersion. Nothing relaxes, so it's more than a desorption energy.", "eV": {"r²SCAN": 17.86, "r²SCAN+rVV10": 18.39, "PBEsol": 17.45, "RPBE": 15.23, "HSE06": 18.21}, "the_methods": "agree that it costs energy", "spread_eV": 3.16, "spread_%_of_r²SCAN's": 17.7, "moments_in_r²SCAN_μB": {"free HfBr": 1, "the slab that is left": 2.99}}, "trials_in_r²SCAN": [{"kick_eV": 19.56, "outcome": "HfBr₂O hadn't come clear when the time ran out, though any bonds to the slab were stretched far or broken", "after_fs": 1602, "steps_calculated": 685, "highest_rise_of_the_group's_centre_Å": 11.67, "drift_of_the_total_energy_%_of_the_kick": 14.6}, {"kick_eV": 21.66, "outcome": "HfBr₂O leaves", "after_fs": 522, "steps_calculated": 246, "highest_rise_of_the_group's_centre_Å": 8.76, "binding_that_remains_eV": 0.07, "spare_eV": 2.04, "drift_of_the_total_energy_%_of_the_kick": 5.5}, {"kick_eV": 23.98, "outcome": "HfBr₂O leaves", "after_fs": 522, "steps_calculated": 262, "highest_rise_of_the_group's_centre_Å": 9.61, "binding_that_remains_eV": 0.13, "spare_eV": 2.29, "drift_of_the_total_energy_%_of_the_kick": 5.8}, {"kick_eV": 25.3, "outcome": "HfBr₂O leaves", "after_fs": 516, "steps_calculated": 258, "highest_rise_of_the_group's_centre_Å": 9.9, "binding_that_remains_eV": 0.13, "spare_eV": 2.46, "drift_of_the_total_energy_%_of_the_kick": 6.1}], "the_slowest_flight_that_left": {"about": "In r²SCAN, after the kick of 21.66 eV. The rise, the kinetic energy and the pull are along the normal, for the centre of mass of the kicked atoms with any ligands that hung on them, less any that have broken away. Their moment is that within the PAW spheres, which hold only part of it.", "columns": ["fs", "rise_Å", "kinetic_energy_eV", "the_cell's_potential_energy_eV", "pull_back_eV_per_Å", "moment_μB"], "rows": [[14.22, 0.57, 20.68, 0.86, 3.13, 0.0], [25.84, 1.01, 18.8, 2.0, 5.27, 0.0], [40.65, 1.54, 15.34, 4.72, 7.72, 0.0], [56.6, 2.04, 11.07, 7.72, 9.11, 0.0], [76.48, 2.55, 6.44, 10.2, 8.85, 0.0], [100.55, 3.03, 5.43, 10.56, 2.46, 0.0], [128.44, 3.53, 3.8, 12.13, -5.31, 0.0], [157.22, 4.01, 3.17, 11.66, 1.09, 0.0], [186.77, 4.51, 3.88, 14.07, 2.93, 0.0], [216.18, 5.01, 4.37, 11.9, 5.13, 0.0], [249.7, 5.53, 3.9, 13.47, 1.57, 0.0], [284.9, 6.01, 2.62, 12.04, -0.17, 0.0], [331.17, 6.51, 1.54, 12.94, 0.91, 0.0], [377.04, 7.01, 1.47, 13.47, 2.91, 0.0], [422.95, 7.52, 1.88, 13.42, -3.49, 0.0], [460.04, 8.0, 2.27, 12.62, 0.9, 0.0], [500.23, 8.51, 1.87, 13.73, 4.02, 0.0]], "hardest_pull_eV_per_Å": 9.27, "at_a_rise_of_Å": 2.28, "as_HfBr₂O_comes_clear": {"angle_from_the_normal_deg": 20, "kinetic_energy_of_its_sideways_motion_eV": 0.36, "kinetic_energy_of_its_rotation_and_vibration_eV": 1.69, "kinetic_energy_of_the_slab_eV": 5.52, "largest_move_of_an_atom_of_the_slab_Å": 1.66}}, "tests_of_the_method": {"The frozen removal energy in r²SCAN on a shifted 2×2 mesh": {"eV": 17.89, "difference_eV": 0.04, "difference_%": 0.2}}, "structure": {"about": "In Å, with atoms counted from 0.", "cell": [[11.87, 0.0, 0.0], [-4.945, 11.033, 0.0], [0.0, 0.0, 27.4]], "symbols": ["O", "O", "O", "O", "O", "O", "O", "O", "O", "Hf", "Hf", "Hf", "O", "O", "O", "Hf", "Hf", "Hf", "Hf", "Hf", "Hf", "O", "O", "O", "Hf", "Hf", "Hf", "O", "O", "O", "O", "O", "O", "O", "O", "O", "O", "O", "O", "O", "O", "O", "O", "O", "O", "Hf", "Hf", "Hf", "O", "O", "O", "Hf", "Hf", "Hf", "Hf", "Hf", "Hf", "O", "O", "O", "Hf", "Hf", "Hf", "O", "O", "O", "O", "O", "O", "O", "O", "O", "O", "O", "O", "O", "O", "O", "Hf", "Hf", "Hf", "O", "Hf", "Hf", "Hf", "Hf", "O", "Hf", "O", "O", "Br", "Br", "Br", "Br", "Br", "Br", "Br", "Br", "Br", "Br", "Br", "O", "O", "O", "Hf", "Hf", "O", "Hf", "Hf", "O", "Br", "Br", "Br", "Br", "Br", "Br", "Br"], "positions": [[-3.286, 10.529, 2.0], [2.319, 6.852, 2.0], [7.924, 3.174, 2.0], [4.985, 4.093, 2.448], [10.59, 0.416, 2.448], [-0.62, 7.771, 2.448], [4.385, 0.5, 2.553], [5.045, 7.855, 2.553], [-1.22, 4.177, 2.553], [-1.768, 9.662, 2.904], [3.837, 5.984, 2.904], [9.442, 2.306, 2.904], [2.559, 4.306, 2.949], [8.164, 0.628, 2.949], [-3.046, 7.983, 2.949], [3.79, 2.556, 3.16], [4.451, 9.911, 3.16], [-1.815, 6.234, 3.16], [0.645, 3.773, 3.445], [6.25, 0.095, 3.445], [6.91, 7.45, 3.445], [1.771, 1.988, 3.136], [2.431, 9.343, 3.136], [8.036, 5.665, 3.136], [0.579, 0.316, 3.425], [1.239, 7.671, 3.425], [6.844, 3.994, 3.425], [5.826, 2.098, 3.943], [6.486, 9.454, 3.943], [0.221, 5.776, 3.943], [0.09, 9.564, 4.154], [5.695, 5.886, 4.154], [-0.571, 2.208, 4.154], [-2.697, 10.416, 4.492], [2.908, 6.738, 4.492], [8.513, 3.06, 4.492], [3.736, 2.932, 5.121], [4.365, 10.261, 5.144], [-1.847, 6.571, 5.122], [1.057, 3.866, 5.491], [6.639, 0.067, 5.468], [7.279, 7.512, 5.487], [0.222, 0.276, 5.745], [0.943, 7.658, 5.738], [6.48, 3.979, 5.736], [5.509, 2.022, 6.033], [6.1, 9.413, 6.074], [-0.118, 5.686, 6.045], [4.209, 0.433, 6.124], [4.86, 7.795, 6.258], [-1.343, 4.091, 6.235], [0.373, 9.608, 6.202], [5.998, 5.936, 6.271], [-0.286, 2.27, 6.278], [-2.677, 10.902, 6.445], [2.939, 7.188, 6.485], [8.512, 3.451, 6.5], [-1.554, 9.063, 6.547], [4.053, 5.373, 6.575], [9.689, 1.665, 6.503], [2.808, 3.758, 6.74], [8.417, 0.145, 6.755], [-2.797, 7.458, 6.711], [1.748, 1.884, 7.002], [2.362, 9.247, 7.267], [8.059, 5.523, 7.016], [1.648, 5.58, 7.283], [7.27, 1.881, 7.007], [-4.01, 9.236, 7.201], [4.507, 2.823, 7.648], [5.099, 10.249, 7.706], [-1.056, 6.596, 7.601], [0.892, 7.426, 9.528], [-0.334, 2.49, 8.438], [3.205, 7.174, 8.615], [9.007, 3.665, 8.524], [2.38, 3.586, 8.87], [-3.009, 7.469, 8.805], [1.423, 1.675, 9.126], [2.173, 8.913, 9.382], [7.809, 5.294, 9.095], [6.507, 3.867, 9.353], [2.003, 5.582, 9.38], [7.246, 4.227, 13.963], [4.689, 3.35, 9.599], [-1.095, 6.858, 9.651], [0.033, 5.063, 9.531], [-1.355, 3.656, 9.848], [-2.348, 5.422, 10.205], [4.083, 5.181, 9.772], [6.847, 6.34, 11.572], [3.429, 1.37, 10.891], [-0.423, 9.083, 15.004], [5.475, 3.16, 12.321], [3.002, 6.426, 11.96], [-0.356, 6.374, 12.347], [-2.112, 8.958, 11.271], [1.419, 5.73, 15.322], [5.398, 5.421, 15.063], [9.013, 5.782, 14.664], [0.15, 10.46, 8.799], [6.108, 6.395, 8.339], [-2.621, 10.969, 8.494], [0.228, 0.097, 9.732], [-3.666, 9.392, 9.261], [5.318, 10.369, 9.924], [6.394, 8.669, 9.71], [1.359, 7.77, 13.928], [4.965, 7.09, 9.822], [3.988, 8.858, 10.181], [5.403, 10.735, 12.396], [0.494, 2.703, 11.513], [1.403, 9.679, 11.881], [7.553, 2.292, 15.412], [3.128, 11.778, 9.553], [8.991, 3.062, 12.04], [3.396, 8.815, 14.85]], "held_atoms": [0, 1, 2, 3, 4, 5, 6, 7, 8, 9, 10, 11, 12, 13, 14, 15, 16, 17, 18, 19, 20, 21, 22, 23, 24, 25, 26, 27, 28, 29, 30, 31, 32, 33, 34, 35], "kicked_atoms": [105, 110], "direction_of_the_kick": [0, 0, 1], "moves_of_over_0.2_Å_by_the_end_of_the_trial_at_21.66_eV": {"O 36": [-0.14, -0.14, 0.1], "O 48": [-0.11, -0.03, 0.16], "O 68": [-0.16, -0.19, 0.02], "O 69": [0.05, 0.22, 0.15], "O 70": [-0.12, -0.06, -0.17], "O 72": [0.1, -0.03, 0.45], "O 74": [0.06, 0.22, 0.03], "O 76": [0.14, 0.15, 0.08], "Hf 78": [0.05, 0.22, 0.03], "Hf 79": [0.12, 0.02, 0.16], "O 81": [0.08, 0.17, 0.19], "Hf 82": [0.09, 0.19, 0.15], "Hf 83": [0.06, -0.21, 0.47], "Hf 84": [0.03, 0.28, 0.15], "O 89": [-0.07, 0.29, 0.37], "Br 90": [-0.25, 0.46, 0.46], "Br 91": [-0.02, 0.2, 0.06], "Br 92": [0.28, 0.24, 0.66], "Br 93": [-0.13, 0.49, 0.06], "Br 94": [-0.68, -0.47, 0.67], "Br 95": [-0.88, 0.04, 0.62], "Br 96": [-0.41, 0.09, 0.15], "Br 97": [-0.03, 0.3, 0.82], "Br 98": [-0.5, -0.73, 0.33], "Br 99": [0.42, -1.26, 0.91], "Br 100": [-0.46, -0.74, 0.31], "O 102": [-0.6, 0.04, 0.27], "O 103": [-1.01, -5.21, 9.58], "Hf 104": [-0.22, -0.21, 0.06], "Hf 105": [1.37, -2.61, 8.82], "O 106": [-0.14, 0.28, 0.28], "Hf 107": [-0.78, -0.35, 0.28], "Hf 108": [0.08, 0.26, 0.24], "O 109": [-0.22, -0.26, 0.55], "Br 110": [1.25, -2.17, 8.63], "Br 111": [-0.71, -1.44, -0.45], "Br 112": [0.19, -0.12, 0.92], "Br 113": [-0.56, -0.5, -0.15], "Br 114": [-0.19, -0.09, 0.12], "Br 115": [-0.14, 0.23, 0.33], "Br 116": [1.69, 0.21, 2.32]}}, "run_times": ["r²SCAN relaxation in VASP (117 atoms): 948 s on 32 vCPUs (Intel Xeon).", "single point in VASP (r²SCAN), 7 runs (113 to 117 atoms): 153 to 2,162 s each on 32 vCPUs (AMD EPYC, Intel Xeon).", "single points of a free atom or molecule in VASP, in several spin states (r²SCAN), 4 runs (2 to 4 atoms): 148 to 188 s each on 16 vCPUs (AMD EPYC, Intel Xeon).", "a leg of a r²SCAN trajectory in VASP, 33 runs (117 atoms): 612 to 5,150 s each on 32 vCPUs (AMD EPYC, Intel Xeon).", "single points in VASP (r²SCAN, r²SCAN+rVV10, PBEsol, RPBE), 2 runs (115 to 117 atoms): 301 to 705 s each on 32 vCPUs (AMD EPYC).", "single points of a free atom or molecule in VASP, in several spin states (r²SCAN, r²SCAN+rVV10, PBEsol, RPBE) (2 atoms): 229 s on 16 vCPUs (AMD EPYC).", "r²SCAN single point in VASP, with Bader's charges by critic2 (117 atoms): 162 s on 32 vCPUs (AMD EPYC).", "single points in VASP (r²SCAN, HSE06), 2 runs (115 to 117 atoms): 1,646 to 7,757 s each on 32 vCPUs (AMD EPYC, Intel Xeon).", "single points of a free atom or molecule in VASP, in several spin states (r²SCAN, HSE06) (2 atoms): 294 s on 16 vCPUs (AMD EPYC)."]}